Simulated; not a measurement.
{"formula": "PdTe2", "space_group": "Pa-3", "property": "electric field gradients and quadrupole couplings", "method": {"name": "r²SCAN", "program": "our DFT code", "known_error": "In our tests on 74 crystals, 83 quadrupole couplings of various elements lay typically 10% from the measured ones, and within 25% four times in five, though small ones can be far off."}, "notes": ["The gradients are for atoms at rest. Vzz is the tensor's principal value of largest size. A coupling is the size of eQVzz/h, for the isotope's tabulated quadrupole moment Q (Stone, IAEA, INDC(NDS)-0833, 2021).", "Spin–orbit coupling is left out, which can move the gradients at and beside Te. In our tests it moved some heavy elements' by next to nothing, and Bi's in Bi₂Se₃ by over half.", "The gradient at Pd is what is left of large parts that cancel. In our repeats of gradients over 0.3 × 10²¹ V/m² that passed our other checks, our DFT code's and VASP's sizes differed by over a quarter at 3 of 36 sites of Pd and 12 of 55 of Pt."], "caution": "Some of these results are doubtful; see the notes after them.", "structure": {"cell": {"a": 6.667}, "sites": [["Pd", "4a", 0, 0, 0], ["Te", "8c", 0.373, 0.373, 0.373]], "relaxed_in": "r²SCAN", "starting_structure": "a calculated one from the Alexandria database"}, "values": {"sites": {"Pd": {"Vzz_1e21_V_per_m2": 0.17, "asymmetry": 0.0, "Vzz_axis": "along ⟨111⟩", "isotope": "105Pd", "quadrupole_coupling_size_MHz": 2.78, "highest_NQR_line_MHz": 0.835}, "Te": {"Vzz_1e21_V_per_m2": 21.3, "asymmetry": 0.0}}}, "ground_state": {"method": "r²SCAN", "program": "our DFT code", "energy_above_hull_meV_per_atom": 43, "magnetic_order": "none"}, "notes_on_the_results": {"notes": ["Among the atoms of Pd, Vzz lies along 4 different directions.", "By Löwdin's projections, Pd's d orbitals hold 9.25 electrons, and dxy + dx²−y² − (dxz + dyz)/2 − dz² is −0.03, with z along the axis of Vzz. These counts move charge from anions to cations, so they compare only between sites with like neighbours, and to about 0.03 electron. A positive imbalance makes Vzz more positive, but uneven p orbitals, which aren't counted, often outweigh it.", "At Te, a coarser mesh of k-points may change the gradient by up to a quarter, or by 0.04 × 10²¹ V/m² where it is small.", "The remaining notes are on the crystal's structure and ground state.", "The crystal lies 43 meV per atom above another structure of this formula, a measured one (COD 2004955) in space group P-3m1."]}, "run_times": {"this_property": ["Our DFT code, r²SCAN single point with electric field gradients (12 atoms, 686 k-points): 12 s on 16 vCPUs (Intel Xeon).", "Our DFT code, r²SCAN single point with electric field gradients (12 atoms, 432 k-points): 34 s on 4 vCPUs (Intel Xeon).", "Our DFT code, r²SCAN single point (12 atoms, 432 k-points): 31 s on 4 vCPUs (Intel Xeon).", "Together these used 7.5 vCPU-minutes."]}}